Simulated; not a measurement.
{"formula": "Ca3PN", "space_group": "Pm-3m", "property": "surface energy and band edges", "of": {"face": "(1 0 0)", "termination": "half a plane of Ca2N, with CaP at 2.35 Å beneath it as cut"}, "method": {"name": "r²SCAN on a slab", "program": "dft"}, "notes": ["The cut leaves half of one plane on each side, and a face that ends in a whole plane can have very different values.", "The cut breaks 18.1 Ca–P (3.32 Å) and 9.1 Ca–N (2.35 Å) bonds per nm², for the two new faces together.", "The slab is bare and stoichiometric. A learned potential (PET-OMat) chose its cut and starting positions, from which r²SCAN relaxed it, with its middle held.", "The remaining notes are on the crystal's structure and ground state.", "A real form can lie above another if it is made at high pressure or temperature. DFT can also misrank two forms, as r²SCAN puts rutile above anatase, and hcp Co above bcc.", "The gap in r²SCAN is typically 20 to 30% too narrow, by our tests."], "caution": "Some of these results are doubtful; see the notes after them.", "structure": {"cell": {"a": 4.699}, "sites": [["Ca", "3c", 0, 0.5, 0.5], ["P", "1a", 0, 0, 0], ["N", "1b", 0.5, 0.5, 0.5]], "relaxed_in": "r²SCAN", "starting_structure": "a calculated one from the Materials Project", "slab": {"atoms": 50, "thickness_A": 23.5, "surface_cell": {"a": 4.7, "b": 9.4, "gamma": 90.0}}}, "values": {"surface_energy_J_per_m2": null, "ionisation_energy_eV": null, "electron_affinity_eV": null}, "ground_state": {"method": "r²SCAN", "program": "dft", "energy_above_hull_meV_per_atom": 28, "magnetic_order": "none"}, "notes_on_the_results": {"notes": ["More than 3.5 Å below the face, neighbouring atoms move 0.5 Å against each other as the slab relaxes, so it may no longer be a piece of this crystal. So its figures are unreliable, and none is given as a value.", "The remaining notes are on the crystal's structure and ground state.", "The crystal lies 28 meV per atom above another structure of this formula, one built by analogy with a form of Ca₃AsN, in space group Pnma."], "on_the_method": {"known_error": "None applies, since it gives no value."}}, "run_times": {"this_property": ["The learned potential PET-OMat, first guess at the structure, which DFT may not use (5 atoms): 8 s on 4 vCPUs (AMD EPYC).", "The learned potential PET-OMat, screening and relaxations of candidate slabs, 3 runs (at most 128 atoms): from 46 s (1 face) to 2.3 min (7 faces) on 16 vCPUs, summing to 4.1 min.", "r²SCAN relaxation in a fixed cell (25 atoms, 12 k-points, cell with vacuum, 5 steps): 52 s on 4 vCPUs (Intel Xeon 6975P-C).", "r²SCAN single point, 3 runs: from 10 s (5 atoms, 330 k-points) to 1.7 min (25 atoms, 30 k-points, cell with vacuum) on 4 vCPUs (Intel Xeon), summing to 2.2 min.", "r²SCAN relaxation in a fixed cell, 11 runs (cell with vacuum): from 20 s (30 atoms, 8 k-points, 5 steps) to 4.9 min (90 atoms, 16 k-points, 7 steps) on 16 vCPUs (AMD EPYC), summing to 16 min.", "r²SCAN single point, 14 runs: from 21 s (30 atoms, 18 k-points, cell with vacuum) to 4.5 min (90 atoms, 36 k-points, cell with vacuum) on 16 vCPUs (AMD EPYC), summing to 21 min.", "r²SCAN single point, 10 runs: from 6 s (5 atoms, 150 k-points) to 56 s (30 atoms, 18 k-points, cell with vacuum) on 4 vCPUs (AMD EPYC), summing to 3.9 min.", "r²SCAN single point with band energies, 5 runs (cell with vacuum): from 55 s (35 atoms, 30 k-points, bands at 22 k-points) to 5.6 min (90 atoms, 36 k-points, bands at 13 k-points) on 16 vCPUs (AMD EPYC), summing to 13 min.", "r²SCAN single point with band energies, 2 runs (5 atoms, bands at 1 k-point): 5 s (128 k-points) and 5 s (5×5×5 k-mesh) on 4 vCPUs (AMD EPYC).", "HSE06 single point (5 atoms, 128 k-points): 7 s on 16 vCPUs (AMD EPYC).", "HSE06 single point (30 atoms, 10 k-points, cell with vacuum): 1.7 min on 16 vCPUs (AMD EPYC).", "Together these used 15 vCPU-hours.", "These runs were for 6 cuts of its faces together."]}}